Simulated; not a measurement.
{"formula": "K2Gd2Sb2Se9", "space_group": "C2/m", "property": "Bader charges", "method": {"name": "r²SCAN+rVV10, with Bader's analysis of the density", "program": "our DFT code", "known_error": "In our tests on over 100 crystals, our DFT code's and VASP's mean charges of an element differed by 0.01 e in the median, and by about 0.3 e at most, in perchlorates, where our DFT code's match a calculation with all the electrons."}, "notes": ["Sites are numbered by element in the order of the structure's list, and are given only where an element's atoms differ by 0.05 e or more.", "A Bader charge is not an oxidation state: in a salt it's usually smaller, and in an alloy it also counts how the atoms share the space.", "Our own script averages the atoms' charges, and gives any maximum of the density on a bond between two like atoms of a non-metal or metalloid to those atoms.", "The values leave out spin–orbit coupling.", "The remaining notes are on the crystal's structure and ground state.", "Without spin–orbit coupling, a narrow gap in r²SCAN+rVV10 of a compound of Sb, Te, Hg or Tl can be too wide as well as too narrow.", "r²SCAN+rVV10 can choose the wrong magnetic order, or give one to a crystal that really has none."], "values": {"mean_charges_e": {"K": 0.81, "Gd": 1.84, "Sb": 1.0, "Se": -0.81}, "charges_of_unlike_sites_e": {"Se1": -0.85, "Se2": -0.85, "Se3": -0.98, "Se4": -0.69, "Se5": -0.97, "Se6": -0.66, "Se7": -0.69, "Se8": -0.69, "Se9": -0.7, "Se10": -0.66, "Se11": -0.68, "Se12": -0.99, "Se13": -0.7, "Se14": -0.98, "Se15": -0.87, "Se16": -0.87}, "mean_basin_volumes_Å3": {"K": 20.9, "Gd": 17.1, "Sb": 23.2, "Se": 32.6}}, "structure": {"cell": {"a": 22.82, "b": 8.374, "c": 20.846, "beta": 123.08}, "sites": [["K", "8j", 0.113, 0.2503, 0.4425], ["K", "8j", 0.1711, 0.2477, 0.058], ["Gd", "8j", 0.0898, 0.2507, 0.7984], ["Gd", "8j", 0.2084, 0.2508, 0.2985], ["Sb", "4i", 0.0312, 0, 0.1081], ["Sb", "4i", 0.0757, 0, 0.6086], ["Sb", "4i", 0.4022, 0, 0.3648], ["Sb", "4i", 0.4611, 0, 0.8644], ["Se", "4g", 0, 0.2282, 0], ["Se", "4h", 0, 0.228, 0.5], ["Se", "4i", 0.0091, 0, 0.679], ["Se", "4i", 0.1082, 0, 0.9073], ["Se", "4i", 0.1675, 0, 0.178], ["Se", "4i", 0.1776, 0, 0.3739], ["Se", "4i", 0.1959, 0, 0.8756], ["Se", "4i", 0.1981, 0, 0.5906], ["Se", "4i", 0.2979, 0, 0.4123], ["Se", "4i", 0.3056, 0, 0.1234], ["Se", "4i", 0.3166, 0, 0.6213], ["Se", "4i", 0.3289, 0, 0.8188], ["Se", "4i", 0.3876, 0, 0.0851], ["Se", "4i", 0.4888, 0, 0.32], ["Se", "8j", 0.0528, 0.2574, 0.2214], ["Se", "8j", 0.1688, 0.2571, 0.7214]], "relaxed_in": "r²SCAN+rVV10", "starting_structure": "a measured one from the Crystallography Open Database"}, "ground_state": {"method": "r²SCAN+rVV10", "program": "our DFT code", "energy_above_hull_meV_per_atom": 0, "magnetic_order": "ferrimagnetic"}, "notes_on_the_results": {"notes": ["The remaining notes are on the crystal's structure and ground state.", "Its opposed Gd moments are equal, as in an antiferromagnet, and it counts as ferrimagnetic only because no symmetry relates their sites."]}, "run_times": {"this_property": ["Our DFT code, r²SCAN+rVV10 single point with Bader charges (60 atoms, 36 k-points, spin-polarised): 26 min on 16 vCPUs (Intel Xeon)."]}}